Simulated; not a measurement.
{"formula": "CoTi2O5", "space_group": "C2/c", "property": "relaxed structure and formation energy", "method": {"name": "r²SCAN+U (U = 2.3 eV on Co and 1.4 eV on Ti)", "program": "dft", "known_error": "On oxides and halides with a U in our tests, it missed measured formation enthalpies by 0.03 eV per atom and volumes by 1% on average. Its competing phases and elements may have used any of our builds. Put on one zero, their energies agreed within 0.13 meV per atom in nine of ten, but about one magnetic run in fifty ended in another state."}, "notes": ["A learned potential took the relaxation's first steps, and DFT finished it. No distortion of lower symmetry was looked for, except any that an order of spins or orbitals brings, so the crystal may be unstable against one.", "The hull is built from a list of measured and predicted phases of these elements, in the same method. Most of those were relaxed by a learned potential and then loosely by DFT, which in a few left the potential's cell as it was.", "The energies of the metals with a U, and of O₂, F₂ and Cl₂, each have a shift that is fitted to measured formation enthalpies.", "A label such as O1 counts that element's sites, in the structure's order.", "The formation energy is relative to Co's fitted energy, Ti's fitted energy and O₂'s fitted energy.", "Its gap is called direct or indirect in the zone of the magnetic cell, which is twice as large as the crystal's primitive cell and folds its bands.", "In our tests on oxides, the gap in r²SCAN with a U missed measured ones by 0.5 eV on average, and was about as often too wide as too narrow.", "r²SCAN+U can choose the wrong magnetic order, or give one to a crystal that really has none."], "caution": "Some of these results are doubtful; see the notes after them.", "values": {"formation_energy_eV_per_atom": -2.786, "energy_above_hull_meV_per_atom": 25, "band_gap_eV": 2.26, "gap_is_direct": false, "least_direct_gap_eV": 2.39, "density_g_per_cm3": 4.58, "volume_Å3_per_atom": 10.64, "magnetic_order": "antiferromagnetic", "kind_of_order_is_decided_in_this_method": true, "net_moment_μB_per_formula_unit": 0.0, "dimensions_of_bonding": 3, "is_polar": false, "nearest_neighbours_Å": {"Ti–O": 1.82, "Co–O": 2.08}, "neighbours": {"Co": "6 O (2 at 2.08, 2 at 2.09 and 2 at 2.12 Å) [CoO₆ octahedron, angles 79 to 101°]", "Ti": "6 O (5 at 1.82 to 1.99 and 1 at 2.25 Å) [TiO₆ octahedron, uneven bonds, angles 75 to 106°]", "O1": "2 Ti at 1.99 Å and 2 Co at 2.08 Å", "O2": "3 Ti (1 at 1.94, 1 at 1.99 and 1 at 2.25 Å) and 1 Co at 2.12 Å", "O3": "2 Ti at 1.82 and 1.94 Å and 1 Co at 2.09 Å"}, "shortest_distances_of_other_pairs_Å": {"Ti–Ti": 2.86, "Co–Ti": 2.99, "Co–Co": 3.52}, "lowest_mixture_of_other_formulas": [{"formula": "CoTiO3", "space_group": "R-3", "share_of_atoms": 0.625, "formation_energy_eV_per_atom": -2.507, "structure_is_from": "the Materials Project"}, {"formula": "TiO2", "space_group": "I4_1/amd", "share_of_atoms": 0.375, "formation_energy_eV_per_atom": -3.301, "structure_is_from": "the Materials Project"}], "energy_above_that_mixture_meV_per_atom": 19}, "structure": {"cell": {"a": 10.023, "b": 5.147, "c": 7.046, "beta": 110.52}, "sites": [["Co", "4a", 0, 0, 0], ["Ti", "8f", 0.1333, 0.4846, 0.2182], ["O", "4e", 0, 0.2163, 0.25], ["O", "8f", 0.086, 0.3569, 0.944], ["O", "8f", 0.1946, 0.1735, 0.6656]], "relaxed_in": "r²SCAN+U (U = 2.3 eV on Co and 1.4 eV on Ti)", "before_relaxation": {"source": "a calculated one from the Open Quantum Materials Database", "space_group": "C2/c", "cell": {"a": 10.056, "b": 5.101, "c": 7.035, "beta": 110.64}, "sites": [["Co", "4a", 0, 0, 0], ["Ti", "8f", 0.133, 0.4836, 0.2197], ["O", "4e", 0, 0.2106, 0.25], ["O", "8f", 0.0865, 0.3531, 0.944], ["O", "8f", 0.1924, 0.172, 0.6609]]}}, "notes_on_the_results": {"notes": ["Through its 6 O, Co shares edges with 4 Ti, and corners with 2 Co (Co–O–Co 115°) and 6 Ti. Through its 6 O, Ti shares a face with 1 Ti, edges with 2 Co and 1 Ti, and corners with 3 Co and 4 Ti (Ti–O–Ti 128 to 129°).", "The crystal lies 25 meV per atom above another structure of this formula, one from the Materials Project in space group Cmcm. That structure has a formation energy of −2.810 eV per atom and 11.5 Å³ per atom, and is listed with 16 atoms in its primitive cell. On its own mesh of k-points, that structure's gap is 2.4 eV in r²SCAN+U (a full calculation may find another magnetic order, and a gap that differs by about 1 eV).", "The TiO₂ in the mixture lies 8 meV per atom below its usual form, which is in space group P4_2/mnm (COD 9001681).", "Occupations of the d shells' natural orbitals, out of 1 for each spin, with U = 2.3 eV on Co and 1.4 eV on Ti: Co, majority 1.00 × 2, 0.99 × 3 and minority 0.99, 0.98, 0.13, 0.11, 0.03; Ti, 0.29, 0.28, 0.19, 0.18, 0.15 in both spins.", "The electrons with a U may settle in several states, and this is the lowest that a search found in this cell."]}, "run_times": {"relaxation_and_ground_state": ["The learned potential PET-OMat, first guess at the structure, which DFT may not use (16 atoms): 12 s on 4 vCPUs (AMD EPYC).", "r²SCAN+U single point, 8 runs (16 atoms): from 12 s (72 k-points, light settings) to 22 s (72 k-points, spin-polarised) on 4 vCPUs (AMD EPYC), summing to 2.4 min.", "r²SCAN+U single point, 13 runs (spin-polarised): from 7 s (32 atoms, 18 k-points, light settings) to 77 s (32 atoms, 120 k-points) on 16 vCPUs (AMD EPYC), summing to 4.3 min.", "r²SCAN+U search for the lowest filling of the orbitals, 2 runs (spin-polarised, light settings): 30 s (32 atoms, 8 k-points) and 2.2 min (16 atoms, 15 k-points) on 4 vCPUs (AMD EPYC).", "r²SCAN+U relaxation (16 atoms, 60 k-points, spin-polarised, 8 steps): 19 s on 16 vCPUs (AMD EPYC).", "r²SCAN+U single point with band energies, 2 runs (32 atoms, 120 k-points, spin-polarised): 40 s (bands at 51 k-points) and 82 s (bands at 111 k-points) on 16 vCPUs (AMD EPYC).", "Together these used 2.1 vCPU-hours."]}}